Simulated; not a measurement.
{"formula": "Re3B", "space_group": "Cmcm", "property": "relaxed structure and formation energy", "method": {"name": "r²SCAN", "program": "our DFT code", "known_error": "On alloys and other crystals with few anions or none in our tests, it missed measured formation enthalpies by 0.05 eV per atom and volumes by 1.5% on average. Its competing phases and elements may have used one too. Put on one zero, their energies agreed within 0.13 meV per atom in nine of ten, but about one magnetic run in fifty ended in another state."}, "notes": ["A learned potential took the relaxation's first steps, and DFT finished it. No distortion of lower symmetry was looked for, except any that an order of spins or orbitals brings, so the crystal may be unstable against one.", "The values with spin–orbit coupling rest on a further run, with no atom moved. All the others leave it out. In our tests on six compounds, our DFT code and VASP differed by 0.01 eV per atom on average in the coupling's effect on the formation energy.", "The hull is built from a list of measured and predicted phases of these elements, in the same method. Most of those were relaxed by a learned potential and then loosely by DFT, which in a few left the potential's cell as it was.", "In our tests the cohesive energies of 22 transition metals missed by 0.4 eV per atom on average, and a compound carries its elements' errors in proportion.", "The states at the Fermi level are averaged over about 0.1 eV.", "A label such as Re1 counts that element's sites, in the structure's order.", "The formation energy is relative to hcp Re and α-rhombohedral B.", "Our list of phases has no other structure of this formula, so none was compared."], "caution": "Some of these results are doubtful; see the notes after them.", "structure": {"cell": {"a": 2.897, "b": 9.341, "c": 7.279}, "sites": [["Re", "4c", 0, 0.0754, 0.25], ["Re", "8f", 0, 0.3665, 0.0646], ["B", "4c", 0, 0.7542, 0.25]], "relaxed_in": "r²SCAN", "before_relaxation": {"source": "a measured one from the Crystallography Open Database", "space_group": "Cmcm", "cell": {"a": 2.89, "b": 9.313, "c": 7.258}, "sites": [["Re", "4c", 0, 0.0738, 0.25], ["Re", "8f", 0, 0.3655, 0.062], ["B", "4c", 0, 0.756, 0.25]]}}, "values": {"formation_energy_eV_per_atom": -0.226, "energy_above_hull_meV_per_atom": 0, "cohesive_energy_eV_per_atom": 7.43, "band_gap_eV": 0.0, "states_at_fermi_level_per_eV_per_atom": 0.54, "unenhanced_sommerfeld_coefficient_mJ_per_K2_per_mol_of_atoms": 1.28, "density_g_per_cm3": 19.2, "volume_Å3_per_atom": 12.31, "magnetic_order": "none", "formation_energy_with_spin_orbit_eV_per_atom": -0.193, "band_gap_with_spin_orbit_eV": 0.0, "states_at_fermi_level_with_spin_orbit_per_eV_per_atom": 0.56, "dimensions_of_bonding": 3, "is_polar": false, "nearest_neighbours_Å": {"Re–B": 2.21}, "neighbours": {"Re1": "2 B at 2.21 Å (82° apart) and 12 Re at 2.76 to 3.04 Å", "Re2": "3 B (2 at 2.24 and 1 at 2.55 Å, the nearest two 81° apart) and 11 Re at 2.67 to 3.04 Å", "B": "8 Re (2 at 2.21, 4 at 2.24 and 2 at 2.55 Å)"}, "lowest_mixture_of_other_formulas": [{"formula": "Re7B3", "space_group": "P6_3mc", "share_of_atoms": 0.833, "formation_energy_eV_per_atom": -0.242, "structure_is_from": "the Materials Project"}, {"formula": "Re", "share_of_atoms": 0.167}], "energy_above_that_mixture_meV_per_atom": -25}, "measured": ["Measured at an unlisted temperature: a = 2.890 Å, b = 9.313 Å and c = 7.258 Å (Acta Chemica Scandinavica, 1960; COD 1511311). The relaxed volume is 0.8% larger. In the measured cell, the relaxed fractional coordinates put every atom within 0.03 Å of its measured place.", "The measured bulk modulus is 393 GPa, by x-ray diffraction under pressure, on a phase-pure sample (Neun et al., Solid State Sciences, 2018).", "The measured Debye temperature is 390 K, from the heat capacity, on a polycrystal (Shang et al., arXiv:2105.07661, 2021).", "The measured heat capacity is 21.5 J/(K·mol of atoms), at 298 K, by microcalorimetry (Neun et al., Solid State Sciences, 2018).", "The measured electron–phonon coupling is 0.64, by McMillan's formula, on a polycrystal (Sharma et al., arXiv:2011.13463, 2020).", "The measured superconducting critical temperature is 5.1 K, by magnetisation measurements, on a polycrystal (Shang et al., arXiv:2105.07661, 2021).", "The measured Sommerfeld coefficient is 9.6 mJ/K² per mole of formula units, from the heat capacity, on a polycrystal (Shang et al., arXiv:2105.07661, 2021).", "Measured: Sommerfeld coefficient 2.4 mJ/(K² mol of atoms) (from the heat capacity, on a polycrystal).", "Measured: density 19.4 g/cm³.", "Measured: density 19.355 g/cm³ (X-ray).", "Measured: volume 12.21 Å³/atom (diffraction)."], "notes_on_the_results": {"notes": ["In a separate calculation of its elastic constants at 0 K, a strain lowered the structure's energy, so it came out mechanically unstable. These values are for it undistorted.", "The relaxed crystal is itself among the listed phases, one from the Materials Project, and the Materials Project or the COD lists a sample in its space group.", "No lower state came from starting with parallel spins."]}, "run_times": {"relaxation_and_ground_state": ["Our DFT code, r²SCAN single point, 5 runs (8 atoms): from 9 s (324 k-points, light settings) to 18 s (864 k-points) on 4 vCPUs (Intel Xeon), summing to 63 s.", "Our DFT code, r²SCAN relaxation, 2 runs (8 atoms): 5 s (432 k-points, 6 steps) and 6 s (864 k-points, 4 steps) on 16 vCPUs (AMD EPYC).", "Our DFT code, r²SCAN single point with band energies (8 atoms, 432 k-points, bands at 396 k-points): 8 s on 16 vCPUs (AMD EPYC).", "Our DFT code, r²SCAN single point with density of states (8 atoms, 192 k-points, 1,536-point k-mesh for the density of states): 14 s on 4 vCPUs (Intel Xeon).", "Our DFT code, r²SCAN+SOC single point with density of states (8 atoms, 192 k-points, 1,536-point k-mesh for the density of states): 13 s on 16 vCPUs (AMD EPYC).", "Together these used 14 vCPU-minutes."]}}